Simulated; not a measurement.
{"formula": "CoRh2Ir9", "space_group": "P4/mmm", "property": "electric field gradients and quadrupole couplings", "method": {"name": "r²SCAN", "program": "dft", "known_error": "In our tests on 74 crystals, none a known magnet or with a U, 83 quadrupole couplings lay typically 10% from the measured ones, but small ones can be far off, and in four salts with nearly degenerate d orbitals Fe's Mössbauer splittings were mostly 1.6 to 3 times too large."}, "notes": ["Spin–orbit coupling is left out, which can move the gradients at and beside Ir. In our tests it moved some heavy elements' by next to nothing, and Bi's in Bi₂Se₃ by over half.", "The gradients are those of the magnetic state, whose order, uneven filling of the orbitals or slight distortion can give a site a gradient or an asymmetry that the structure's symmetry forbids. An NQR line leaves out the hyperfine field of that order, which would split it.", "The remaining notes are on the crystal's structure and ground state.", "r²SCAN puts the magnetic metals Cr, Fe and Co too low in energy beside many of their compounds, so one that has been made can seem unstable, most of all where that element is among its competing phases.", "r²SCAN can give a metal moments that are too large, or that the real one lacks, and can choose the wrong order."], "caution": "Some of these results are doubtful; see the notes after them.", "values": {"sites": null}, "structure": {"cell": {"a": 3.82, "c": 11.432}, "sites": [["Co", "1a", 0, 0, 0], ["Rh", "2g", 0, 0, 0.3317], ["Ir", "1c", 0.5, 0.5, 0], ["Ir", "2e", 0, 0.5, 0.5], ["Ir", "2h", 0.5, 0.5, 0.3327], ["Ir", "4i", 0, 0.5, 0.164]], "relaxed_in": "r²SCAN", "starting_structure": "a calculated one from the Alexandria database"}, "ground_state": {"method": "r²SCAN", "program": "dft", "energy_above_hull_meV_per_atom": 25, "magnetic_order": "antiferromagnetic"}, "notes_on_the_results": {"notes": ["The gradients are for atoms at rest. Vzz is the tensor's principal value of largest size, in 10²¹ V/m², and η its asymmetry. C_Q is the size of eQVzz/h, for ¹⁹¹Ir, which has spin 3/2 and Q = +816 mb (Stone, IAEA, INDC(NDS)-0833, 2021). A site's number counts its element's sites in the structure's order. None is given as a value, since a gradient at Ir didn't settle.", "At Ir1, Vzz = −8.37 along c and η = 0.06, so ¹⁹¹Ir has C_Q = 165 MHz and its NQR line at 82.6 MHz.", "At Ir2, Vzz = −2.70 at right angles to c and η = 0.03 to 0.14, so ¹⁹¹Ir has C_Q = 53.2 MHz and its NQR line at 26.6 MHz. A coarser mesh of k-points changes it by 15%.", "The gradient at Ir3 didn't settle, since its Vzz of about −2.15 changes by 0.55 on a coarser mesh of k-points.", "At Ir4, Vzz = −5.69 to −5.28 at right angles to c and η = 0.01, so ¹⁹¹Ir has C_Q = 104 to 112 MHz and its NQR line at 52.1 to 56.1 MHz. A coarser mesh of k-points changes it by 6%.", "By Löwdin's projections, Ir1's d orbitals hold 7.90 electrons, and dxy + dx²−y² − (dxz + dyz)/2 − dz² is +0.08, with z along the axis of Vzz; Ir2's d orbitals hold 7.85 electrons, and dxy + dx²−y² − (dxz + dyz)/2 − dz² is +0.02, with z along the axis of Vzz; Ir4's d orbitals hold 7.89 electrons, and dxy + dx²−y² − (dxz + dyz)/2 − dz² is +0.05, with z along the axis of Vzz. These counts move charge from anions to cations, so they compare only between sites with like neighbours, and to about 0.03 electron. A positive imbalance makes Vzz more positive, but uneven p orbitals, which aren't counted, often outweigh it.", "Vzz at other sites: Co +1.40, Rh +0.23. Vzz at Rh is unsure, since it changes much with the k-points.", "At another element's site that isn't called unsure, a coarser mesh of k-points may change the gradient by up to a quarter, or by 0.04 × 10²¹ V/m² where it is small."]}, "run_times": {"this_property": ["r²SCAN single point with electric field gradients (24 atoms, 528 k-points, spin-polarised, 800 eV cutoff): 3.2 min on 32 vCPUs (AMD EPYC).", "r²SCAN single point with electric field gradients (24 atoms, 320 k-points, spin-polarised, 800 eV cutoff): 11 min on 16 vCPUs (Intel Xeon).", "r²SCAN single point (24 atoms, 320 k-points, spin-polarised): 1.8 min on 16 vCPUs (AMD EPYC).", "Together these used 5.0 vCPU-hours."]}}